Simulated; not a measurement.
{"formula": "CaGaB3O7", "space_group": "Cmme", "property": "Seebeck coefficient against doping and temperature", "of": {"carriers": "electrons"}, "method": {"name": "Boltzmann equation at a constant relaxation time, on r²SCAN's bands with spin–orbit coupling", "program": "The DFT code and BoltzTraP2 26.3.1", "known_error": "In our only tests with gaps over 1 eV in r²SCAN, on three oxides and TiCoSb, whose gaps reach 2.2 eV, it fell short of all 14 measured coefficients, typically by a third."}, "notes": ["BoltzTraP2 interpolated the bands from 152 k-points that symmetry leaves distinct, and misses further points near the edges by about 1 meV.", "Each mass is that of one parabolic band with as many electrons and the same conductivity or Seebeck coefficient.", "The values without an axis are for grains of all orientations side by side.", "While one sign of carrier conducts, the coefficient depends on how the relaxation time changes with energy, and not on its length. The second set of values has scattering in proportion to the density of states, which in doped crystals missed measurements by more, nearly always falling short, and sometimes had the wrong sign.", "The highest power factor is sought among the dopings of 10¹⁷ to 10²¹ per cm³ that give the coefficient the carriers' own sign, and leave the Fermi level within 0.5 eV of the gap.", "Doping only moves the Fermi level in the static crystal's bands, which is crude at 10²¹ per cm³. Phonon drag and polarons are left out, and whether the crystal can be so doped or so heated isn't calculated.", "The remaining notes are on the crystal's structure and ground state.", "The gap in r²SCAN is typically 20 to 30% too narrow, by our tests."], "structure": {"cell": {"a": 7.968, "b": 11.806, "c": 4.464}, "sites": [["Ca", "4e", 0.25, 0.25, 0], ["Ga", "4c", 0, 0, 0], ["B", "4b", 0.25, 0, 0.5], ["B", "8m", 0, 0.1379, 0.4599], ["O", "4g", 0, 0.25, 0.3296], ["O", "8m", 0, 0.1356, 0.7735], ["O", "16o", 0.1478, 0.0748, 0.3085]], "relaxed_in": "r²SCAN", "starting_structure": "a guess, made by putting other elements into another crystal's structure, and relaxing or resizing it with learned potentials"}, "values": {"net_doping_per_cm3": [1e+18, 1e+19, 1e+20, 1e+21], "seebeck_coefficient_microvolt_per_K": {"300 K": [-435, -242, -86, -22], "600 K": [-526, -330, -150, -43], "900 K": [-581, -384, -196, -62]}, "seebeck_coefficient_with_scattering_by_density_of_states_microvolt_per_K": {"300 K": [-384, -196, -55, -6], "600 K": [-474, -279, -105, -10], "900 K": [-525, -328, -144, -15]}, "seebeck_coefficient_by_axis_microvolt_per_K": {"a": {"300 K": [-434, -241, -85, -22], "600 K": [-525, -328, -148, -41], "900 K": [-578, -381, -193, -56]}, "b": {"300 K": [-434, -241, -84, -18], "600 K": [-524, -328, -147, -32], "900 K": [-576, -379, -190, -44]}, "c": {"300 K": [-436, -244, -88, -25], "600 K": [-530, -333, -154, -51], "900 K": [-587, -390, -203, -77]}}, "conductivity_over_relaxation_time_1e18_per_ohm_m_s": {"300 K": [0.043, 0.43, 4.1, 31], "600 K": [0.041, 0.41, 3.9, 30], "900 K": [0.039, 0.39, 3.8, 29]}, "conductivity_over_relaxation_time_by_axis_1e18_per_ohm_m_s": {"a": {"300 K": [0.041, 0.41, 3.8, 28], "600 K": [0.039, 0.38, 3.7, 27], "900 K": [0.036, 0.36, 3.5, 26]}, "b": {"300 K": [0.042, 0.42, 3.9, 26], "600 K": [0.039, 0.39, 3.7, 25], "900 K": [0.037, 0.37, 3.5, 24]}, "c": {"300 K": [0.047, 0.46, 4.5, 38], "600 K": [0.045, 0.45, 4.4, 38], "900 K": [0.044, 0.44, 4.3, 37]}}, "fermi_level_above_the_conduction_band_bottom_eV": {"300 K": [-0.06, 0.0, 0.12, 0.48], "600 K": [-0.19, -0.06, 0.09, 0.47], "900 K": [-0.33, -0.15, 0.06, 0.45]}, "conductivity_mass_in_electron_masses": {"300 K": [0.65, 0.66, 0.69, 0.92], "600 K": [0.69, 0.69, 0.72, 0.94], "900 K": [0.72, 0.73, 0.75, 0.97]}, "seebeck_mass_in_electron_masses": {"300 K": [0.63, 0.64, 0.65, 0.74], "600 K": [0.64, 0.65, 0.65, 0.72], "900 K": [0.66, 0.66, 0.66, 0.7]}, "highest_power_factor_over_relaxation_time_1e10_W_per_m_K2_s": {"300 K": 3.3, "600 K": 8.8, "900 K": 16}, "doping_at_that_power_factor_per_cm3": {"300 K": 4e+19, "600 K": 1e+20, "900 K": 2e+20}, "seebeck_coefficient_at_that_power_factor_microvolt_per_K": {"300 K": -132, "600 K": -137, "900 K": -142}, "gap_of_these_bands_eV": 5.45}, "ground_state": {"method": "r²SCAN", "program": "dft", "energy_above_hull_meV_per_atom": 4, "magnetic_order": "none"}, "notes_on_the_results": {"notes": ["The bands have a gap of 5.45 eV, against a gap of 5.45 eV without spin–orbit coupling.", "Within 0.3 eV of their bottom, the conduction bands have minima at Γ (one valley)."]}, "run_times": {"this_property": ["r²SCAN+SOC single point with band energies, 3 runs (24 atoms, 54 k-points): from 25 s (bands at 48 k-points) to 27 s (bands at 30 k-points) on 16 vCPUs, summing to 79 s.", "BoltzTraP2, band interpolation and Boltzmann transport (24 atoms, 13 bands, 152 irreducible k-points): 6 s on 4 vCPUs (AMD EPYC).", "BoltzTraP2, band interpolation and search for valleys (24 atoms, 13 bands, 152 irreducible k-points): 3 s on 4 vCPUs (AMD EPYC).", "Together these used 22 vCPU-minutes."]}}